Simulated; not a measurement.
{"formula": "YInTe3", "space_group": "Ama2", "property": "orbital make-up of the electronic states", "method": {"name": "r²SCAN+rVV10, with Löwdin's projections of the states", "program": "our DFT code", "known_error": "In our tests on 61 crystals, our DFT code and VASP agreed within 0.05 eV on a centre and 1 point on a share nine times in ten, but another choice of orbitals often changes a share by 10 to 60% of itself, and typically moves a centre by 0.1 eV, or by 0.3 for an early metal's d and 0.7 for a metal's p."}, "notes": ["Our DFT code projects the states on free atoms' orbitals, made orthogonal by Löwdin's method, and our own script averages over energy, so counts and shares are approximate.", "A shell's centre is the mean energy of the middle 80% of its filled states, over all its element's atoms, and its marks are the means around their 10% and 90% points. Its count includes its share of the bonds, so a formally empty shell has one too.", "Energies are from the valence-band top, and states are counted down to −17 eV. A shell may have gaps between its marks, so its centre is a mean and needn't be a level. Weight in a distant band can pull a mark far out, and the centre too.", "The shares of the highest filled and the lowest empty state are means over any states that are degenerate with them. Those within 0.3 eV can differ, since a flatter band nearby can outweigh that state.", "The rest of the states lies in shells that aren't named, such as most elements' outer s, or in no orbital, as between the atoms. Most metals' empty p shells aren't projected on, so their neighbours' counts and shares take in part of that weight.", "The d shell of Y is wide enough to take in part of the neighbours' states, so its weight in the filled states can be too high.", "These states are calculated without spin–orbit coupling, which would split In 5p and Te 5p.", "The remaining notes are on the crystal's structure and ground state.", "Without spin–orbit coupling, a narrow gap in r²SCAN+rVV10 of a compound of Sb, Te, Hg or Tl can be too wide as well as too narrow.", "With spin–orbit coupling a gap in r²SCAN+rVV10 is usually too narrow, so it needn't be nearer the real one than the gap without."], "structure": {"cell": {"a": 4.418, "b": 23.582, "c": 7.241}, "sites": [["Y", "4b", 0.25, 0.1684, 0], ["In", "4b", 0.25, 0.3759, 0.0702], ["Te", "4b", 0.25, 0.0679, 0.7297], ["Te", "4b", 0.25, 0.2709, 0.2661], ["Te", "4b", 0.25, 0.3966, 0.6966]], "relaxed_in": "r²SCAN+rVV10", "starting_structure": "a calculated one from the Alexandria database"}, "values": {"filled_shells": {"Y 4d": {"electrons_per_atom": 1.8, "centre_eV": null, "lower_mark_eV": null, "upper_mark_eV": -1.0}, "In 5s": {"electrons_per_atom": 1.1, "centre_eV": -5.89, "lower_mark_eV": -11.0, "upper_mark_eV": -3.8}, "In 5p": {"electrons_per_atom": 1.7, "centre_eV": null, "lower_mark_eV": null, "upper_mark_eV": -1.3}, "Te 5s": {"electrons_per_atom": 1.7, "centre_eV": -10.52, "lower_mark_eV": -11.2, "upper_mark_eV": -8.1}, "Te 5p": {"electrons_per_atom": 4.5, "centre_eV": -1.91, "lower_mark_eV": -3.9, "upper_mark_eV": -0.7}}, "shares_within_0.3_eV_of_the_valence_band_top_percent": {"Te 5p": 93, "Y 4d": 3, "In 5p": 1, "Te 5s": 1, "the rest": 2}, "shares_within_0.3_eV_of_the_conduction_band_bottom_percent": {"Y 4d": 38, "In 5s": 29, "Te 5p": 21, "In 5p": 4, "Te 5s": 4, "the rest": 4}, "shares_of_the_highest_filled_state_percent": {"Te 5p": 97, "In 5p": 1, "Y 4d": 1, "the rest": 2}, "shares_of_the_lowest_empty_state_percent": {"In 5s": 36, "Y 4d": 29, "Te 5p": 23, "Te 5s": 5, "In 5p": 2, "the rest": 5}}, "ground_state": {"method": "r²SCAN+rVV10", "program": "our DFT code", "energy_above_hull_meV_per_atom": 41, "magnetic_order": "none"}, "notes_on_the_results": {"notes": ["Part of Y 4d lies far down, among the s bands, which pull its lower mark down to −9.1 eV, and can pull its centre too, which comes out at −2.61 eV, so neither is given as a value.", "Part of In 5p lies far down, among the s bands, which pull its lower mark down to −10.6 eV, and can pull its centre too, which comes out at −4.34 eV, so neither is given as a value."]}, "run_times": {"this_property": ["Our DFT code, r²SCAN+rVV10 single point with density of states (10 atoms, 96 k-points, 832-point k-mesh for the density of states): 63 s on 16 vCPUs (AMD EPYC)."]}}